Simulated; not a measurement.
{"formula": "NaLa2IrO6", "space_group": "P2_1/c", "property": "refractive index and optical absorption", "method": {"name": "r²SCAN by independent particles, moved to HSE06's gap, without excitons, local fields, phonons or spin–orbit coupling", "program": "dft", "known_error": "We have no test on magnets, and in our tests on 54 other crystals with direct gaps over 1.2 eV, it missed the refractive index measured below the gap by 3% on average."}, "notes": ["Spin–orbit coupling, which is left out, may change the gap and this spectrum.", "The onsets share the error of HSE06's gap. In our one test on a magnet of a 4d or 5d metal HSE06's gap was about 2 eV wider than the measured one, and in 44 magnetic insulators of 3d metals it missed by 0.7 eV on average.", "The remaining notes are on the crystal's structure and ground state.", "The magnetic orders were compared without spin–orbit coupling, which is strong on Ir, and can change which is lowest.", "r²SCAN can choose the wrong magnetic order, or give one to a crystal that really has none."], "caution": "Some of these results are doubtful; see the notes after them.", "structure": {"cell": {"a": 5.586, "b": 5.924, "c": 9.691, "beta": 123.44}, "sites": [["Na", "2a", 0, 0, 0], ["La", "4e", 0.2293, 0.0663, 0.744], ["Ir", "2d", 0.5, 0, 0.5], ["O", "4e", 0.1552, 0.1763, 0.449], ["O", "4e", 0.2806, 0.7247, 0.4441], ["O", "4e", 0.3666, 0.0398, 0.2635]], "relaxed_in": "r²SCAN", "starting_structure": "a measured one from the Crystallography Open Database"}, "values": {"refractive_index_at_long_wavelengths": 2.37, "electronic_permittivity": 5.6, "refractive_index_at_589_nm": 2.56, "refractive_index_at_589_nm_by_polarisation": {"at 20° from a": 2.14, "at 54° from c": 2.62, "along b": 2.88}, "birefringence_at_long_wavelengths": 0.201, "birefringence_at_589_nm": 0.743, "abbe_number": null, "onset_of_direct_absorption_at_1_per_μm_eV": 1.69, "onset_above_band_gap_eV": 0.05, "onset_of_direct_absorption_at_10_per_μm_eV": 1.74, "direct_absorption_at_589_nm_per_μm": 10, "efficiency_of_an_ideal_solar_cell_0.5_μm_thick_by_direct_absorption_percent": 23.1}, "ground_state": {"method": "r²SCAN", "program": "dft", "energy_above_hull_meV_per_atom": 0, "magnetic_order": "antiferromagnetic"}, "notes_on_the_results": {"notes": ["Every transition is moved up by 1.22 eV, which makes the least direct gap 1.67 eV, as in HSE06. The band gap in HSE06 is 1.65 eV, and without phonons nothing is absorbed between the two.", "The transition across r²SCAN's least direct gap is forbidden or nearly so: its Kane energy 2|p|²/m is under 0.01 eV. No transition at that point up to 3.0 eV higher has a mean Kane energy of 1 eV. But absorption is strong just above that gap, so the transition across the least direct gap doesn't describe the edge.", "The polarisations' onsets lie close together: their spread, from where one reaches 1 per μm to where all do, is 0.04 eV.", "Up to 9 eV, the mean ε₂, smoothed, has 5 peaks, of which the lowest in energy and the most prominent are 5.0 at 1.8 eV, 1.9 at 2.6 eV, 4.7 at 3.8 eV and 6.0 at 7.5 eV.", "Light of 589 nm lies above the direct gap, so the index there is the real part of a complex one, which we haven't tested and which can change fast with the wavelength. The mean index rises by 0.3871 from 656 to 486 nm, for an Abbe number of 4.0, which doesn't count, since the crystal absorbs at or near those wavelengths.", "Sunlight (AM1.5G) offers 24.1 mA/cm² above the band gap of 1.65 eV, of which a film 500 nm thick on a mirror, with no reflection at its front, absorbs 18.7. With only the radiative loss of a perfect absorber with that gap, a film's efficiency would be 23.1%. That is as uncertain as the absorption near the edge.", "The shift exceeds the gap that it corrects, so the strength of the absorption near the edge is uncertain. Where that absorption is strong, the index is uncertain too, even at long wavelengths. In a magnet one shift for all transitions is crude, and those within an ion's own shell, which colour many such crystals, are missing. If p, d or f levels of Ir form a band edge, spin–orbit coupling mixes them, which can brighten a weak or forbidden transition, though not one that parity forbids. r²SCAN misplaces the f levels of La, so the transitions from or to them are unreliable.", "HSE06 can hold up moments and open a false gap in a compound of a 4d or 5d metal that is really a metal, as many ruthenates and molybdates are.", "The remaining notes are on the crystal's structure and ground state.", "Without a U, the gap in r²SCAN of a compound with moments on an open d shell can be several times too narrow.", "By the formula's charges, its Ir has four 5d electrons, and in an octahedron spin–orbit coupling usually leaves such an ion with no moment (J = 0). So the real crystal may well have no moments on Ir, and no order of them. In our tests K₂OsBr₆ and Ba₂YIrO₆ kept their moments even with the coupling, though both are really non-magnetic (Warzanowski et al., doi:10.1103/PhysRevB.108.125120, 2023; and Hammerath et al., arXiv:1707.06027, 2017)."]}, "run_times": {"this_property": ["HSE06 single point with band energies (40 atoms, 16 k-points, bands at 5 k-points, spin-polarised): 2.8 min on 32 vCPUs (AMD EPYC).", "r²SCAN single point with independent-particle optics, 2 runs (40 atoms, 96 k-points, spin-polarised): 2.5 min (1 k-point for the optics, 162 empty bands) and 1.8 h (232 empty bands) on 16 vCPUs (AMD EPYC).", "Together these used 31 vCPU-hours."]}}